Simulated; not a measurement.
{"formula": "YbRu", "space_group": "Pm-3m", "property": "altermagnetism and spin splitting", "method": {"name": "r²SCAN", "program": "dft", "known_error": "Its classing of a given order agreed with a second analysis for all 137 antiferromagnets in our tests, so it is as sure as the calculated order and structure."}, "notes": ["In the calculated order, spins are opposed in all of the Yb–Yb pairs at 3.33 Å and in none at 4.71 Å. The real crystal's pattern can be another.", "The values leave out spin–orbit coupling.", "The remaining notes are on the crystal's structure and ground state.", "r²SCAN binds trivalent Yb too weakly, by about 0.6 eV for each Yb atom beyond its usual error, and divalent YbCl₂ by 0.4, in our tests against measurement. It also puts Yb's filled 4f levels too high, which narrows the gap of a compound of divalent Yb or closes it.", "r²SCAN can give a metal moments that are too large, or that the real one lacks, and can choose the wrong order."], "values": {"is_altermagnet": false, "largest_spin_moment_within_a_sphere_μB": 0.64}, "structure": {"cell": {"a": 3.331}, "sites": [["Yb", "1a", 0, 0, 0], ["Ru", "1b", 0.5, 0.5, 0.5]], "relaxed_in": "r²SCAN", "starting_structure": "a calculated one from the Materials Project"}, "ground_state": {"method": "r²SCAN", "program": "dft", "energy_above_hull_meV_per_atom": 140, "magnetic_order": "antiferromagnetic"}, "notes_on_the_results": {"notes": ["It isn't an altermagnet, since a translation takes one spin's atoms to the other's, which makes the two spins' bands the same at every k-point. None of the orders that were searched is one."]}}